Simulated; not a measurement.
{"formula": "Cr2O3", "space_group": "R-3c", "property": "the electronic and static permittivities, Born charges and optical vibrations at Γ", "method": {"name": "a repeat of the dielectric response, starting from the crystal as relaxed in r²SCAN+U (U = 1 eV on Cr)", "program": "VASP 6.6.1", "the_first_calculation_was_run_in": "r²SCAN+U, with HSE06's ε∞", "as_run": ["The repeat took the electronic permittivity from our DFT code, so it doesn't test that."], "by_quantity": ["static permittivity: r²SCAN+U, with HSE06's ε∞; with our DFT code's ε∞"], "the_first_calculation_in_general": "Perturbation theory gives the electronic permittivity and, except in most magnets, the Born charges. Where it can't take the ground state's functional, another stands in. Harmonic vibrations give the ions' part. Against measurements, r²SCAN's electronic permittivity was typically 5% off (HSE06's 2%), at worst 31% high or 66% low, and the top frequency 3%. Across 120 crystals, r²SCAN's static permittivity was typically 4% off below 20, and 21% above. Our DFT code gives the electrons' response and force constants. A repeat uses VASP. Our own scripts take slopes where runs give only forces or Berry phases, impose symmetry and sum rules, find the modes, and apply Gonze and Lee's formulas."}, "notes": ["The repeat took the electronic permittivity from our DFT code, so it doesn't test that."], "structure": {"cell": {"a": 4.966, "c": 13.635}, "sites": [["Cr", "12c", 0, 0, 0.1525], ["O", "18e", 0.3057, 0, 0.25]], "relaxed_in": "r²SCAN+U (U = 1 eV on Cr)", "starting_structure": "a measured one from the Crystallography Open Database"}, "values": {"static_permittivity": "10.1 (with our DFT code's ε∞)", "lowest_optical_vibration_at_Γ_in_cm⁻¹": 263, "highest_vibration_at_Γ_without_the_longitudinal_shift_in_cm⁻¹": 682, "highest_vibration_at_Γ_with_the_longitudinal_shift_in_cm⁻¹": 751}, "notes_on_the_results": {"notes": ["VASP calculated the Born charges from Berry phases, and the vibrations at Γ from displacements, in r²SCAN+U, for the crystal as our DFT code relaxed it, in its magnetic order.", "Born charges in e, as means over directions: Cr +3.19, O −2.13 (principal values −2.85, −2.40 and −1.12).", "Optical vibrations at Γ, without the longitudinal shift, run from 263 to 682 cm⁻¹, and number 27. The lowest one's kinetic energy is 96% Cr, and the highest one's 100% O. With our DFT code's electronic permittivity, the highest frequency with the field of a long polar wave is 751 cm⁻¹.", "With our DFT code's electronic part, whose mean is 5.23, VASP's charges and vibrations give a static permittivity of 9.52 in the plane of a and b and 11.1 along c, with a mean of 10.1. The polar vibrations' mean frequency, weighted by what each adds and taken over inverse squares, is 523 cm⁻¹."]}, "run_times": {"this_calculation": ["VASP, r²SCAN+U forces in one displaced cell for Γ phonons, 5 runs (10 atoms, 98 k-points, spin-polarised): 3.6 to 4.5 min each on 16 vCPUs (AMD EPYC), summing to 21 min.", "VASP, r²SCAN+U single point with Berry-phase polarisation, 6 runs (10 atoms, 5×5×5 k-mesh, spin-polarised): 2.4 to 6.1 min each on 16 vCPUs, summing to 28 min.", "Together these used 13 vCPU-hours."]}}